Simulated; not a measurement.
{"series": "Core levels after adsorption of RuCpEt(CO)2 on hydroxylated amorphous oxides", "what_changes": "the oxide", "about": "These values are gathered from the members' own records, and the series may have further members that aren't given here. A pair of members is compared in the methods that have both. The methods disagree on it if two put it in opposite orders, each by more than any stated margin, and it's otherwise too close to tell if one is within that margin. Signs are counted likewise. A percentage is null where the mean size is within the margin. Agreement between methods doesn't show that they're right.", "quantities": [{"quantity": "Ru 3d5/2 binding energy from the clean face's vacuum level, in eV", "methods_and_checks": ["Plane-wave PAW DFT in VASP 6.6.1, as the difference of total energies with and without a core hole, corrected on a surface for the hole's periodic images. Each functional takes the same structure, which r²SCAN+rVV10 in our DFT code relaxed, mostly from a learned potential's proposal. Each element's binding energies are tied to one measured line, so the functionals' agreement on their size shows little, and it's their changes between members that test them. The runs have a frozen core, and on our test molecules r²SCAN's 2p shifts of Al, Si, P and S were on average 6 to 7% larger than all-electron PySCF's, by up to 0.6 eV, and some metals' were off by as large a share or more. A small shift whose initial- and final-state parts nearly cancel can be off by a larger one. A member with unlike atoms of an element gives the sort that its note names. Unless the quantity names an element, that atom can be of another element from one member to the next, as the one that binds comes first. Outside metals each face has its own zero, its vacuum level, so a change of binding energy between faces includes that of their potentials, and spectra wouldn't show it as it stands. Members can differ in their site and coverage, and their own records have the known errors."], "members": [{"member": "amorphous Al₂O₃ with 7.2 OH per nm²", "note": "3d5/2 of Ru in RuCpEt(CO)2, bonded to 8 C; its sort is unchecked against measurements", "r²SCAN": 287.24, "HSE06": 287.18, "PBEsol": 286.97}, {"member": "amorphous SiO₂ with 4.1 OH per nm²", "note": "3d5/2 of Ru in RuCpEt(CO)2 (which has no bond to the surface), bonded to 8 C; its own record has a doubt; its sort is unchecked against measurements", "r²SCAN": 286.89, "HSE06": 286.78, "PBEsol": 286.63}], "agreement": {"margin": 0.1, "all methods": {"on_each_member's_sign": {"agree": 2, "disagree": 0}, "on_each_pair's_order": {"agree": 1, "disagree": 0}}, "HSE06 against r²SCAN": {"on_each_member's_sign": {"agree": 2, "disagree": 0}, "on_each_pair's_order": {"agree": 1, "disagree": 0}, "mean_difference": -0.085, "mean_absolute_difference_as_percent_of_the_mean_size": 0.0, "mean_absolute_difference_in_changes_between_members_as_percent_of_their_mean_size": 14.3}, "PBEsol against r²SCAN": {"on_each_member's_sign": {"agree": 2, "disagree": 0}, "on_each_pair's_order": {"agree": 1, "disagree": 0}, "mean_difference": -0.265, "mean_absolute_difference_as_percent_of_the_mean_size": 0.1, "mean_absolute_difference_in_changes_between_members_as_percent_of_their_mean_size": 2.9}}}, {"quantity": "shift from free RuCpEt(CO)2's Ru bonded to 8 C, in eV", "methods_and_checks": ["Plane-wave PAW DFT in VASP 6.6.1, as the difference of total energies with and without a core hole, corrected on a surface for the hole's periodic images. Each functional takes the same structure, which r²SCAN+rVV10 in our DFT code relaxed, mostly from a learned potential's proposal. Each element's binding energies are tied to one measured line, so the functionals' agreement on their size shows little, and it's their changes between members that test them. The runs have a frozen core, and on our test molecules r²SCAN's 2p shifts of Al, Si, P and S were on average 6 to 7% larger than all-electron PySCF's, by up to 0.6 eV, and some metals' were off by as large a share or more. A small shift whose initial- and final-state parts nearly cancel can be off by a larger one. A member with unlike atoms of an element gives the sort that its note names. Unless the quantity names an element, that atom can be of another element from one member to the next, as the one that binds comes first. Outside metals each face has its own zero, its vacuum level, so a change of binding energy between faces includes that of their potentials, and spectra wouldn't show it as it stands. Members can differ in their site and coverage, and their own records have the known errors."], "members": [{"member": "amorphous Al₂O₃ with 7.2 OH per nm²", "note": "3d5/2 of Ru in RuCpEt(CO)2, bonded to 8 C; counted from free RuCpEt(CO)2's Ru bonded to 8 C; its sort is unchecked against measurements", "r²SCAN": -0.03, "HSE06": -0.01, "PBEsol": -0.11}, {"member": "amorphous SiO₂ with 4.1 OH per nm²", "note": "3d5/2 of Ru in RuCpEt(CO)2 (which has no bond to the surface), bonded to 8 C; counted from free RuCpEt(CO)2's Ru bonded to 8 C; its own record has a doubt; its sort is unchecked against measurements", "r²SCAN": -0.39, "HSE06": -0.42, "PBEsol": -0.45}], "agreement": {"margin": 0.1, "all methods": {"on_each_member's_sign": {"agree": 1, "disagree": 0, "too_close_to_tell": 1}, "on_each_pair's_order": {"agree": 1, "disagree": 0}}, "HSE06 against r²SCAN": {"on_each_member's_sign": {"agree": 1, "disagree": 0, "too_close_to_tell": 1}, "on_each_pair's_order": {"agree": 1, "disagree": 0}, "mean_difference": -0.005, "mean_absolute_difference_as_percent_of_the_mean_size": 11.9, "mean_absolute_difference_in_changes_between_members_as_percent_of_their_mean_size": 13.9}, "PBEsol against r²SCAN": {"on_each_member's_sign": {"agree": 1, "disagree": 0, "too_close_to_tell": 1}, "on_each_pair's_order": {"agree": 1, "disagree": 0}, "mean_difference": -0.07, "mean_absolute_difference_as_percent_of_the_mean_size": 33.3, "mean_absolute_difference_in_changes_between_members_as_percent_of_their_mean_size": 5.6}}}, {"quantity": "O 1s binding energy from the clean face's vacuum level, in eV", "methods_and_checks": ["Plane-wave PAW DFT in VASP 6.6.1, as the difference of total energies with and without a core hole, corrected on a surface for the hole's periodic images. Each functional takes the same structure, which r²SCAN+rVV10 in our DFT code relaxed, mostly from a learned potential's proposal. Each element's binding energies are tied to one measured line, so the functionals' agreement on their size shows little, and it's their changes between members that test them. The runs have a frozen core, and on our test molecules r²SCAN's 2p shifts of Al, Si, P and S were on average 6 to 7% larger than all-electron PySCF's, by up to 0.6 eV, and some metals' were off by as large a share or more. A small shift whose initial- and final-state parts nearly cancel can be off by a larger one. A member with unlike atoms of an element gives the sort that its note names. Unless the quantity names an element, that atom can be of another element from one member to the next, as the one that binds comes first. Outside metals each face has its own zero, its vacuum level, so a change of binding energy between faces includes that of their potentials, and spectra wouldn't show it as it stands. Members can differ in their site and coverage, and their own records have the known errors."], "members": [{"member": "amorphous Al₂O₃ with 7.2 OH per nm²", "note": "1s of O in RuCpEt(CO)2, bonded to C, and to Al of the surface; its sort is unchecked against measurements", "r²SCAN": 538.91, "HSE06": 538.95, "PBEsol": 538.85}, {"member": "amorphous SiO₂ with 4.1 OH per nm²", "note": "1s of O in RuCpEt(CO)2 (which has no bond to the surface), bonded to C; its own record has a doubt; its sort is unchecked against measurements", "r²SCAN": 538.24, "HSE06": 538.29, "PBEsol": 538.21}], "agreement": {"margin": 0.1, "all methods": {"on_each_member's_sign": {"agree": 2, "disagree": 0}, "on_each_pair's_order": {"agree": 1, "disagree": 0}}, "HSE06 against r²SCAN": {"on_each_member's_sign": {"agree": 2, "disagree": 0}, "on_each_pair's_order": {"agree": 1, "disagree": 0}, "mean_difference": 0.045, "mean_absolute_difference_as_percent_of_the_mean_size": 0.0, "mean_absolute_difference_in_changes_between_members_as_percent_of_their_mean_size": 1.5}, "PBEsol against r²SCAN": {"on_each_member's_sign": {"agree": 2, "disagree": 0}, "on_each_pair's_order": {"agree": 1, "disagree": 0}, "mean_difference": -0.045, "mean_absolute_difference_as_percent_of_the_mean_size": 0.0, "mean_absolute_difference_in_changes_between_members_as_percent_of_their_mean_size": 4.5}}}, {"quantity": "shift from free RuCpEt(CO)2's O bonded to C, in eV", "methods_and_checks": ["Plane-wave PAW DFT in VASP 6.6.1, as the difference of total energies with and without a core hole, corrected on a surface for the hole's periodic images. Each functional takes the same structure, which r²SCAN+rVV10 in our DFT code relaxed, mostly from a learned potential's proposal. Each element's binding energies are tied to one measured line, so the functionals' agreement on their size shows little, and it's their changes between members that test them. The runs have a frozen core, and on our test molecules r²SCAN's 2p shifts of Al, Si, P and S were on average 6 to 7% larger than all-electron PySCF's, by up to 0.6 eV, and some metals' were off by as large a share or more. A small shift whose initial- and final-state parts nearly cancel can be off by a larger one. A member with unlike atoms of an element gives the sort that its note names. Unless the quantity names an element, that atom can be of another element from one member to the next, as the one that binds comes first. Outside metals each face has its own zero, its vacuum level, so a change of binding energy between faces includes that of their potentials, and spectra wouldn't show it as it stands. Members can differ in their site and coverage, and their own records have the known errors."], "members": [{"member": "amorphous Al₂O₃ with 7.2 OH per nm²", "note": "1s of O in RuCpEt(CO)2, bonded to C, and to Al of the surface; counted from free RuCpEt(CO)2's O bonded to C; its sort is unchecked against measurements", "r²SCAN": 0.13, "HSE06": 0.1, "PBEsol": 0.05}, {"member": "amorphous SiO₂ with 4.1 OH per nm²", "note": "1s of O in RuCpEt(CO)2 (which has no bond to the surface), bonded to C; counted from free RuCpEt(CO)2's O bonded to C; its own record has a doubt; its sort is unchecked against measurements", "r²SCAN": -0.54, "HSE06": -0.57, "PBEsol": -0.6}], "agreement": {"margin": 0.1, "all methods": {"on_each_member's_sign": {"agree": 1, "disagree": 0, "too_close_to_tell": 1}, "on_each_pair's_order": {"agree": 1, "disagree": 0}}, "HSE06 against r²SCAN": {"on_each_member's_sign": {"agree": 1, "disagree": 0, "too_close_to_tell": 1}, "on_each_pair's_order": {"agree": 1, "disagree": 0}, "mean_difference": -0.03, "mean_absolute_difference_as_percent_of_the_mean_size": 9.0, "mean_absolute_difference_in_changes_between_members_as_percent_of_their_mean_size": 0.0}, "PBEsol against r²SCAN": {"on_each_member's_sign": {"agree": 1, "disagree": 0, "too_close_to_tell": 1}, "on_each_pair's_order": {"agree": 1, "disagree": 0}, "mean_difference": -0.07, "mean_absolute_difference_as_percent_of_the_mean_size": 20.9, "mean_absolute_difference_in_changes_between_members_as_percent_of_their_mean_size": 3.0}}}, {"quantity": "C 1s binding energy from the clean face's vacuum level, in eV", "methods_and_checks": ["Plane-wave PAW DFT in VASP 6.6.1, as the difference of total energies with and without a core hole, corrected on a surface for the hole's periodic images. Each functional takes the same structure, which r²SCAN+rVV10 in our DFT code relaxed, mostly from a learned potential's proposal. Each element's binding energies are tied to one measured line, so the functionals' agreement on their size shows little, and it's their changes between members that test them. The runs have a frozen core, and on our test molecules r²SCAN's 2p shifts of Al, Si, P and S were on average 6 to 7% larger than all-electron PySCF's, by up to 0.6 eV, and some metals' were off by as large a share or more. A small shift whose initial- and final-state parts nearly cancel can be off by a larger one. A member with unlike atoms of an element gives the sort that its note names. Unless the quantity names an element, that atom can be of another element from one member to the next, as the one that binds comes first. Outside metals each face has its own zero, its vacuum level, so a change of binding energy between faces includes that of their potentials, and spectra wouldn't show it as it stands. Members can differ in their site and coverage, and their own records have the known errors."], "members": [{"member": "amorphous Al₂O₃ with 7.2 OH per nm²", "note": "1s of C in RuCpEt(CO)2, bonded to H, 2 C and Ru; its sort is unchecked against measurements", "r²SCAN": 290.3, "HSE06": 290.37, "PBEsol": 290.36}, {"member": "amorphous SiO₂ with 4.1 OH per nm²", "note": "1s of C in RuCpEt(CO)2 (which has no bond to the surface), bonded to O and Ru; its own record has a doubt; its sort is unchecked against measurements", "r²SCAN": 292.21, "HSE06": 292.61, "PBEsol": 292.15}]}, {"quantity": "shift from free RuCpEt(CO)2's C bonded to H, 2 C and Ru, in eV", "methods_and_checks": ["Plane-wave PAW DFT in VASP 6.6.1, as the difference of total energies with and without a core hole, corrected on a surface for the hole's periodic images. Each functional takes the same structure, which r²SCAN+rVV10 in our DFT code relaxed, mostly from a learned potential's proposal. Each element's binding energies are tied to one measured line, so the functionals' agreement on their size shows little, and it's their changes between members that test them. The runs have a frozen core, and on our test molecules r²SCAN's 2p shifts of Al, Si, P and S were on average 6 to 7% larger than all-electron PySCF's, by up to 0.6 eV, and some metals' were off by as large a share or more. A small shift whose initial- and final-state parts nearly cancel can be off by a larger one. A member with unlike atoms of an element gives the sort that its note names. Unless the quantity names an element, that atom can be of another element from one member to the next, as the one that binds comes first. Outside metals each face has its own zero, its vacuum level, so a change of binding energy between faces includes that of their potentials, and spectra wouldn't show it as it stands. Members can differ in their site and coverage, and their own records have the known errors."], "members": [{"member": "amorphous Al₂O₃ with 7.2 OH per nm²", "note": "1s of C in RuCpEt(CO)2, bonded to H, 2 C and Ru; counted from free RuCpEt(CO)2's C bonded to H, 2 C and Ru; its sort is unchecked against measurements", "r²SCAN": -0.45, "HSE06": -0.45, "PBEsol": -0.5}, {"member": "amorphous SiO₂ with 4.1 OH per nm²", "note": "1s of C in RuCpEt(CO)2 (which has no bond to the surface), bonded to H, 2 C and Ru; counted from free RuCpEt(CO)2's C bonded to H, 2 C and Ru (the one at 290.69 eV in r²SCAN, 1.42, 1.43 and 2.29 Å from its heavy neighbours); its own record has a doubt; its sort is unchecked against measurements. Of its like atoms that share a line, only the one with the hole gives the shift. They differ in the gas, so a step to another member can include a change of atom.", "r²SCAN": -0.47, "HSE06": -0.52, "PBEsol": -0.5}], "agreement": {"margin": 0.1, "all methods": {"on_each_member's_sign": {"agree": 2, "disagree": 0}, "on_each_pair's_order": {"agree": 0, "disagree": 0, "too_close_to_tell": 1}}, "HSE06 against r²SCAN": {"on_each_member's_sign": {"agree": 2, "disagree": 0}, "on_each_pair's_order": {"agree": 0, "disagree": 0, "too_close_to_tell": 1}, "mean_difference": -0.025, "mean_absolute_difference_as_percent_of_the_mean_size": 5.4, "mean_absolute_difference_in_changes_between_members_as_percent_of_their_mean_size": null}, "PBEsol against r²SCAN": {"on_each_member's_sign": {"agree": 2, "disagree": 0}, "on_each_pair's_order": {"agree": 0, "disagree": 0, "too_close_to_tell": 1}, "mean_difference": -0.04, "mean_absolute_difference_as_percent_of_the_mean_size": 8.7, "mean_absolute_difference_in_changes_between_members_as_percent_of_their_mean_size": null}}}, {"quantity": "shift from free RuCpEt(CO)2's C bonded to O and Ru, in eV", "methods_and_checks": ["Plane-wave PAW DFT in VASP 6.6.1, as the difference of total energies with and without a core hole, corrected on a surface for the hole's periodic images. Each functional takes the same structure, which r²SCAN+rVV10 in our DFT code relaxed, mostly from a learned potential's proposal. Each element's binding energies are tied to one measured line, so the functionals' agreement on their size shows little, and it's their changes between members that test them. The runs have a frozen core, and on our test molecules r²SCAN's 2p shifts of Al, Si, P and S were on average 6 to 7% larger than all-electron PySCF's, by up to 0.6 eV, and some metals' were off by as large a share or more. A small shift whose initial- and final-state parts nearly cancel can be off by a larger one. A member with unlike atoms of an element gives the sort that its note names. Unless the quantity names an element, that atom can be of another element from one member to the next, as the one that binds comes first. Outside metals each face has its own zero, its vacuum level, so a change of binding energy between faces includes that of their potentials, and spectra wouldn't show it as it stands. Members can differ in their site and coverage, and their own records have the known errors."], "members": [{"member": "amorphous Al₂O₃ with 7.2 OH per nm²", "note": "1s of C in RuCpEt(CO)2, bonded to O and Ru; counted from free RuCpEt(CO)2's C bonded to O and Ru; its sort is unchecked against measurements", "r²SCAN": -0.06, "HSE06": -0.04, "PBEsol": -0.14}, {"member": "amorphous SiO₂ with 4.1 OH per nm²", "note": "1s of C in RuCpEt(CO)2 (which has no bond to the surface), bonded to O and Ru; counted from free RuCpEt(CO)2's C bonded to O and Ru; its own record has a doubt; its sort is unchecked against measurements", "r²SCAN": -0.47, "HSE06": -0.51, "PBEsol": -0.53}], "agreement": {"margin": 0.1, "all methods": {"on_each_member's_sign": {"agree": 1, "disagree": 0, "too_close_to_tell": 1}, "on_each_pair's_order": {"agree": 1, "disagree": 0}}, "HSE06 against r²SCAN": {"on_each_member's_sign": {"agree": 1, "disagree": 0, "too_close_to_tell": 1}, "on_each_pair's_order": {"agree": 1, "disagree": 0}, "mean_difference": -0.01, "mean_absolute_difference_as_percent_of_the_mean_size": 11.3, "mean_absolute_difference_in_changes_between_members_as_percent_of_their_mean_size": 14.6}, "PBEsol against r²SCAN": {"on_each_member's_sign": {"agree": 1, "disagree": 0, "too_close_to_tell": 1}, "on_each_pair's_order": {"agree": 1, "disagree": 0}, "mean_difference": -0.07, "mean_absolute_difference_as_percent_of_the_mean_size": 26.4, "mean_absolute_difference_in_changes_between_members_as_percent_of_their_mean_size": 4.9}}}, {"quantity": "shift from free RuCpEt(CO)2's C bonded to 2 H, C and Ru, in eV", "methods_and_checks": ["Plane-wave PAW DFT in VASP 6.6.1, as the difference of total energies with and without a core hole, corrected on a surface for the hole's periodic images. Each functional takes the same structure, which r²SCAN+rVV10 in our DFT code relaxed, mostly from a learned potential's proposal. Each element's binding energies are tied to one measured line, so the functionals' agreement on their size shows little, and it's their changes between members that test them. The runs have a frozen core, and on our test molecules r²SCAN's 2p shifts of Al, Si, P and S were on average 6 to 7% larger than all-electron PySCF's, by up to 0.6 eV, and some metals' were off by as large a share or more. A small shift whose initial- and final-state parts nearly cancel can be off by a larger one. A member with unlike atoms of an element gives the sort that its note names. Unless the quantity names an element, that atom can be of another element from one member to the next, as the one that binds comes first. Outside metals each face has its own zero, its vacuum level, so a change of binding energy between faces includes that of their potentials, and spectra wouldn't show it as it stands. Members can differ in their site and coverage, and their own records have the known errors."], "members": [{"member": "amorphous Al₂O₃ with 7.2 OH per nm²", "note": "1s of C in RuCpEt(CO)2, bonded to 2 H, C and Ru; counted from free RuCpEt(CO)2's C bonded to 2 H, C and Ru; its sort is unchecked against measurements", "r²SCAN": -0.16, "HSE06": -0.13, "PBEsol": -0.23}, {"member": "amorphous SiO₂ with 4.1 OH per nm²", "note": "1s of C in RuCpEt(CO)2 (which has no bond to the surface), bonded to 2 H, C and Ru; counted from free RuCpEt(CO)2's C bonded to 2 H, C and Ru; its own record has a doubt; its sort is unchecked against measurements", "r²SCAN": -0.59, "HSE06": -0.6, "PBEsol": -0.64}], "agreement": {"margin": 0.1, "all methods": {"on_each_member's_sign": {"agree": 2, "disagree": 0}, "on_each_pair's_order": {"agree": 1, "disagree": 0}}, "HSE06 against r²SCAN": {"on_each_member's_sign": {"agree": 2, "disagree": 0}, "on_each_pair's_order": {"agree": 1, "disagree": 0}, "mean_difference": 0.01, "mean_absolute_difference_as_percent_of_the_mean_size": 5.3, "mean_absolute_difference_in_changes_between_members_as_percent_of_their_mean_size": 9.3}, "PBEsol against r²SCAN": {"on_each_member's_sign": {"agree": 2, "disagree": 0}, "on_each_pair's_order": {"agree": 1, "disagree": 0}, "mean_difference": -0.06, "mean_absolute_difference_as_percent_of_the_mean_size": 16.0, "mean_absolute_difference_in_changes_between_members_as_percent_of_their_mean_size": 4.7}}}, {"quantity": "shift from free RuCpEt(CO)2's C bonded to 3 H and C, in eV", "methods_and_checks": ["Plane-wave PAW DFT in VASP 6.6.1, as the difference of total energies with and without a core hole, corrected on a surface for the hole's periodic images. Each functional takes the same structure, which r²SCAN+rVV10 in our DFT code relaxed, mostly from a learned potential's proposal. Each element's binding energies are tied to one measured line, so the functionals' agreement on their size shows little, and it's their changes between members that test them. The runs have a frozen core, and on our test molecules r²SCAN's 2p shifts of Al, Si, P and S were on average 6 to 7% larger than all-electron PySCF's, by up to 0.6 eV, and some metals' were off by as large a share or more. A small shift whose initial- and final-state parts nearly cancel can be off by a larger one. A member with unlike atoms of an element gives the sort that its note names. Unless the quantity names an element, that atom can be of another element from one member to the next, as the one that binds comes first. Outside metals each face has its own zero, its vacuum level, so a change of binding energy between faces includes that of their potentials, and spectra wouldn't show it as it stands. Members can differ in their site and coverage, and their own records have the known errors."], "members": [{"member": "amorphous Al₂O₃ with 7.2 OH per nm²", "note": "1s of C in RuCpEt(CO)2, bonded to 3 H and C; counted from free RuCpEt(CO)2's C bonded to 3 H and C; its sort is unchecked against measurements", "r²SCAN": -0.28, "HSE06": -0.26, "PBEsol": -0.36}, {"member": "amorphous SiO₂ with 4.1 OH per nm²", "note": "1s of C in RuCpEt(CO)2 (which has no bond to the surface), bonded to 3 H and C; counted from free RuCpEt(CO)2's C bonded to 3 H and C; its own record has a doubt; its sort is unchecked against measurements", "r²SCAN": -0.4, "HSE06": -0.41, "PBEsol": -0.45}], "agreement": {"margin": 0.1, "all methods": {"on_each_member's_sign": {"agree": 2, "disagree": 0}, "on_each_pair's_order": {"agree": 0, "disagree": 0, "too_close_to_tell": 1}}, "HSE06 against r²SCAN": {"on_each_member's_sign": {"agree": 2, "disagree": 0}, "on_each_pair's_order": {"agree": 1, "disagree": 0}, "mean_difference": 0.005, "mean_absolute_difference_as_percent_of_the_mean_size": 4.4, "mean_absolute_difference_in_changes_between_members_as_percent_of_their_mean_size": 25.0}, "PBEsol against r²SCAN": {"on_each_member's_sign": {"agree": 2, "disagree": 0}, "on_each_pair's_order": {"agree": 0, "disagree": 0, "too_close_to_tell": 1}, "mean_difference": -0.065, "mean_absolute_difference_as_percent_of_the_mean_size": 19.1, "mean_absolute_difference_in_changes_between_members_as_percent_of_their_mean_size": 25.0}}}]}